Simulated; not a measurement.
{"formula": "K2Zn2AsP", "space_group": "P-6m2", "property": "refractive index and optical absorption", "method": {"name": "r²SCAN+rVV10 by independent particles, moved to HSE06's gap, without excitons, local fields, phonons or spin–orbit coupling", "program": "dft", "known_error": "In our tests on 54 crystals with direct gaps over 1.2 eV, it missed the refractive index measured below the gap by 3% on average, while Abbe numbers were about a quarter too high, and absorption near the edge was often only half the measured."}, "notes": ["The onsets share the error of HSE06's gap. In our tests on 150 semiconductors to which it gave 1 to 4 eV, HSE06 missed the measured gap by 0.3 eV on average, and was up to about 1 eV too narrow in ionic ones."], "caution": "Some of these results are doubtful; see the notes after them.", "structure": {"cell": {"a": 4.126, "c": 10.062}, "sites": [["K", "2g", 0, 0, 0.247], ["Zn", "1c", "1/3", "2/3", 0], ["Zn", "1f", "2/3", "1/3", 0.5], ["As", "1d", "1/3", "2/3", 0.5], ["P", "1e", "2/3", "1/3", 0]], "relaxed_in": "r²SCAN+rVV10", "starting_structure": "a calculated one from the Open Quantum Materials Database"}, "values": {"refractive_index_at_long_wavelengths": 2.67, "electronic_permittivity": 7.25, "refractive_index_at_589_nm": 3.11, "refractive_index_at_589_nm_by_polarisation": {"across c": 3.49, "along c": 2.35}, "birefringence_at_long_wavelengths": 0.726, "birefringence_at_589_nm": 1.138, "abbe_number": null, "onset_of_direct_absorption_at_1_per_μm_eV": 1.45, "onset_above_band_gap_eV": 0.06, "onset_of_direct_absorption_at_10_per_μm_eV": 2.78, "direct_absorption_at_589_nm_per_μm": 6.3, "efficiency_of_an_ideal_solar_cell_0.5_μm_thick_by_direct_absorption_percent": 29.6}, "ground_state": {"method": "r²SCAN+rVV10", "program": "dft", "energy_above_hull_meV_per_atom": 7, "magnetic_order": "none"}, "notes_on_the_results": {"notes": ["Every transition is moved up by 0.37 eV, which makes the least direct gap 1.39 eV, as in HSE06. That is also its band gap.", "The transition across r²SCAN+rVV10's least direct gap, at Γ, is allowed: its Kane energy 2|p|²/m is 4.63 eV, as a mean over polarisations (6.9 across c and 0.00 along c). That is summed over the 2 transitions within about 0.03 eV of the lowest.", "Some polarisation reaches 1 per μm at 1.42 eV, and at 2.85 eV all of them do, a spread of 1.43 eV. By axis, it is first reached at 1.42 eV across c and 2.85 eV along c.", "Up to 8 eV, the mean ε₂, smoothed by 0.1 eV, has peaks of 9.2 at 3.1 eV, 13 at 4.2 eV and 6.1 at 6.9 eV.", "Light of 589 nm lies above the direct gap, so the index there is the real part of a complex one, which we haven't tested and which can change fast with the wavelength. The mean index rises by 0.1607 from 656 to 486 nm, for an Abbe number of 13.1, which doesn't count, since the crystal absorbs at or near those wavelengths.", "The mean indices, the absorption, its onsets and the efficiency are from n and k averaged over the three principal polarisations, whose permittivities are the eigenvalues of the complex tensor. The electronic permittivity is the mean of those eigenvalues in the static limit, and so needn't be the mean index squared. At 589 nm the three polarisations have indices of 2.35, 3.49 and 3.49, and coefficients 4πk/λ of 0.05, 9.5 and 9.5 per μm. Where the polarisations differ much, a real film or powder can be far from their mean, depending on its grains' size and orientation.", "Sunlight (AM1.5G) offers 33.2 mA/cm² above the band gap of 1.39 eV, of which a film 500 nm thick on a mirror, with no reflection at its front, absorbs 29.5. With only the radiative loss of a perfect absorber with that gap, a film's efficiency would be 29.6%.", "Spin–orbit coupling, which is left out, narrows the band gap by 0.09 eV, and may move the onsets by as much.", "The remaining notes are on the crystal's structure and ground state.", "At its size, the gap in r²SCAN+rVV10 is typically 20 to 40% too narrow, by our tests, and can be under half the real one."]}, "run_times": {"this_property": ["HSE06 single point with band energies (6 atoms, 147 k-points, bands at 2 k-points): 39 s on 16 vCPUs (Intel Xeon).", "r²SCAN+rVV10 single point with independent-particle optics (6 atoms, 147 k-points, 59 bands, k·p interpolation between the k-points): 29 s on 4 vCPUs (Intel Xeon).", "r²SCAN+rVV10 single point with independent-particle optics (6 atoms, 147 k-points, 1 k-point for the optics, 10 empty bands): 18 s on 4 vCPUs (Intel Xeon).", "Together these used 14 vCPU-minutes."]}}